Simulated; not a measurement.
{"material": "amorphous P₀.₆Ho₀.₄O₂.₁ on GaN", "family": "amorphous insulators on GaN and silicon carbide", "design": {"channel": "GaN", "host": "P", "guest": "Ho", "share": 0.4, "nitrogen": 0}, "what": "one periodic stack of amorphous P₀.₆Ho₀.₄O₂.₁ and GaN(0001), with two interfaces", "formula": "Ga120Ho14H18N120O85P22", "method": "Quenched from the melt with the learned potential PET-MAD, and partly relaxed in r²SCAN (our DFT code) with the channel's inner planes held. The barriers use this stack's line-up, HSE06 edges for the channel, and dielectric-dependent PBE0 edges for the vibrating glass. The channel is two mirrored halves, whose backs are capped with hydrogen and face each other across a gap.", "check_against_measurements": {"summary": "Barriers for holes were compared with 18 photoemission values from three groups, mostly of simple oxides on GaN. A change of insulator within one group's values was 0.63 eV off, against 1.03 eV for predicting no change, but among the metal oxides alone it was hardly better than predicting no change. Barriers for electrons failed the same check (1.6 eV off, no better than no change), and oxynitrides, the interface's own dipole and the other properties are unchecked.", "properties": {"barrier for holes": {"bar": "missed, with an error in a change of 0.63 eV, where 0.5 was allowed and predicting no change gives 1.03", "least_change_taken_as_resolved": "0.65 eV"}}, "failed": {"barrier for electrons": "an error in a change of 1.63 eV, against a bar of 0.50 and 1.60 for predicting no change"}}, "known_limit": "Against 12 measured cases on GaN and SiC, ten of this method's conduction edges were within about 0.8 eV, as often high as low. MgO's was about 3 eV too low, and that of an oxide of Al and Ti 1.5 eV too high. So a change in the barrier for electrons between insulators was no better than predicting none. Where our DFT code holds a lanthanide's 4f shell in the core, it uses pslibrary's PAW files with an added f projector. That projector was set by agreement with VASP, so a repeat in VASP isn't wholly independent.", "caveats": ["The learned potential treated Ho as Y. DFT has Ho with its 4f shell in the core, so the edges leave out any 4f levels.", "By our own rule, a cell is partly crystallised if its cations' strongest Bragg peak is over half a perfect crystal's. Glassy ones have 0.15 to 0.4 of it, and some lie between.", "The hybrid's gaps of these glasses can miss those of real films by about 2 eV either way. Silica's is 9.9 eV against a measured 8.9 (Afanas'ev and Stesmans, 2000), and MgO's barriers on GaN are 2.3 eV for holes and 0.1 for electrons, against a measured 1.2 and 2.8 (Supardan and colleagues, 2019)."], "quench_ps": 13.8, "partly_crystallised": false, "strongest_bragg_peak_of_the_cations": 0.226, "barriers_ev": {"electrons": 3.617, "holes": 1.791}, "r2scan_gap_at_one_k_point_ev": 1.275, "largest_force_left_ev_angstrom": 0.204, "structure_from_learned_potential": {"lattice_angstrom": [[9.567, 5.524, 0.0], [-9.567, 5.524, 0.0], [0.0, 0.0, 47.325]], "sites_fractional": [["Ga", 0.9865, 0.4767, 0.5923], ["Ga", 0.1617, 0.8287, 0.5924], ["Ga", 0.0011, 0.9985, 0.5935], ["Ga", 0.1694, 0.3331, 0.5901], ["Ga", 0.3305, 0.6558, 0.5949], ["Ga", 0.3344, 0.1653, 0.591], ["Ga", 0.4968, 0.4944, 0.5914], ["Ga", 0.6666, 0.8324, 0.5869], ["Ga", 0.4945, 0.9988, 0.593], ["Ga", 0.6669, 0.3313, 0.5931], ["Ga", 0.8308, 0.6639, 0.5956], ["Ga", 0.8402, 0.1825, 0.5924], ["N", 0.1605, 0.656, 0.5827], ["N", 0.3299, 0.9947, 0.578], ["N", 0.1667, 0.1641, 0.5791], ["N", 0.3346, 0.4999, 0.5773], ["N", 0.4956, 0.8298, 0.5815], ["N", 0.5005, 0.331, 0.5782], ["N", 0.6637, 0.6645, 0.5791], ["N", 0.8331, 0.0048, 0.5813], ["N", 0.663, 0.1607, 0.5796], ["N", 0.8314, 0.4982, 0.5796], ["N", 0.996, 0.8297, 0.5796], ["N", 0.0079, 0.3294, 0.5751], ["Ga", 0.1656, 0.6645, 0.5392], ["Ga", 0.3328, 0.9995, 0.5375], ["Ga", 0.1668, 0.1665, 0.5378], ["Ga", 0.3334, 0.5002, 0.5372], ["Ga", 0.4977, 0.8327, 0.538], ["Ga", 0.5002, 0.3329, 0.5376], ["Ga", 0.6666, 0.6646, 0.5375], ["Ga", 0.8354, 0.0028, 0.538], ["Ga", 0.666, 0.1662, 0.5382], ["Ga", 0.8328, 0.5, 0.5384], ["Ga", 0.9991, 0.8324, 0.5385], ["Ga", 0.0012, 0.3334, 0.5358], ["N", 0.0, 0.5, 0.5245], ["N", 0.1667, 0.8333, 0.5245], ["N", 0.0, 0.0, 0.5245], ["N", 0.1667, 0.3333, 0.5245], ["N", 0.3333, 0.6667, 0.5245], ["N", 0.3333, 0.1667, 0.5245], ["N", 0.5, 0.5, 0.5245], ["N", 0.6667, 0.8333, 0.5245], ["N", 0.5, 0.0, 0.5245], ["N", 0.6667, 0.3333, 0.5245], ["N", 0.8333, 0.6667, 0.5245], ["N", 0.8333, 0.1667, 0.5245], ["Ga", 0.0, 0.5, 0.4831], ["Ga", 0.1667, 0.8333, 0.4831], ["Ga", 0.0, 0.0, 0.4831], ["Ga", 0.1667, 0.3333, 0.4831], ["Ga", 0.3333, 0.6667, 0.4831], ["Ga", 0.3333, 0.1667, 0.4831], ["Ga", 0.5, 0.5, 0.4831], ["Ga", 0.6667, 0.8333, 0.4831], ["Ga", 0.5, 0.0, 0.4831], ["Ga", 0.6667, 0.3333, 0.4831], ["Ga", 0.8333, 0.6667, 0.4831], ["Ga", 0.8333, 0.1667, 0.4831], ["N", 0.1667, 0.6667, 0.4696], ["N", 0.3333, 1.0, 0.4696], ["N", 0.1667, 0.1667, 0.4696], ["N", 0.3333, 0.5, 0.4696], ["N", 0.5, 0.8333, 0.4696], ["N", 0.5, 0.3333, 0.4696], ["N", 0.6667, 0.6667, 0.4696], ["N", 0.8333, 1.0, 0.4696], ["N", 0.6667, 0.1667, 0.4696], ["N", 0.8333, 0.5, 0.4696], ["N", 0.0, 0.8333, 0.4696], ["N", 1.0, 0.3333, 0.4696], ["Ga", 0.1667, 0.6667, 0.4282], ["Ga", 0.3333, 1.0, 0.4282], ["Ga", 0.1667, 0.1667, 0.4282], ["Ga", 0.3333, 0.5, 0.4282], ["Ga", 0.5, 0.8333, 0.4282], ["Ga", 0.5, 0.3333, 0.4282], ["Ga", 0.6667, 0.6667, 0.4282], ["Ga", 0.8333, 1.0, 0.4282], ["Ga", 0.6667, 0.1667, 0.4282], ["Ga", 0.8333, 0.5, 0.4282], ["Ga", 0.0, 0.8333, 0.4282], ["Ga", 1.0, 0.3333, 0.4282], ["N", 0.0, 0.5, 0.4147], ["N", 0.1667, 0.8333, 0.4147], ["N", 0.0, 0.0, 0.4147], ["N", 0.1667, 0.3333, 0.4147], ["N", 0.3333, 0.6667, 0.4147], ["N", 0.3333, 0.1667, 0.4147], ["N", 0.5, 0.5, 0.4147], ["N", 0.6667, 0.8333, 0.4147], ["N", 0.5, 0.0, 0.4147], ["N", 0.6667, 0.3333, 0.4147], ["N", 0.8333, 0.6667, 0.4147], ["N", 0.8333, 0.1667, 0.4147], ["Ga", 0.0, 0.5, 0.3734], ["Ga", 0.1667, 0.8333, 0.3734], ["Ga", 0.0, 0.0, 0.3734], ["Ga", 0.1667, 0.3333, 0.3734], ["Ga", 0.3333, 0.6667, 0.3734], ["Ga", 0.3333, 0.1667, 0.3734], ["Ga", 0.5, 0.5, 0.3734], ["Ga", 0.6667, 0.8333, 0.3734], ["Ga", 0.5, 0.0, 0.3734], ["Ga", 0.6667, 0.3333, 0.3734], ["Ga", 0.8333, 0.6667, 0.3734], ["Ga", 0.8333, 0.1667, 0.3734], ["N", 0.1667, 0.6667, 0.3598], ["N", 0.3333, 1.0, 0.3598], ["N", 0.1667, 0.1667, 0.3598], ["N", 0.3333, 0.5, 0.3598], ["N", 0.5, 0.8333, 0.3598], ["N", 0.5, 0.3333, 0.3598], ["N", 0.6667, 0.6667, 0.3598], ["N", 0.8333, 1.0, 0.3598], ["N", 0.6667, 0.1667, 0.3598], ["N", 0.8333, 0.5, 0.3598], ["N", 0.0, 0.8333, 0.3598], ["N", 1.0, 0.3333, 0.3598], ["H", 0.3333, 1.0, 0.3383], ["H", 0.1667, 0.1667, 0.3383], ["H", 0.3333, 0.5, 0.3383], ["H", 0.5, 0.8333, 0.3383], ["H", 0.6667, 0.6667, 0.3383], ["H", 0.6667, 0.1667, 0.3383], ["H", 0.8333, 0.5, 0.3383], ["H", 0.0, 0.8333, 0.3383], ["H", 1.0, 0.3333, 0.3383], ["Ga", 0.0022, 0.5014, 0.0006], ["Ga", 0.1695, 0.8377, 0.9985], ["Ga", 0.0024, 0.0078, 0.9994], ["Ga", 0.1647, 0.3348, 0.0011], ["Ga", 0.3417, 0.6673, 0.9989], ["Ga", 0.3373, 0.1667, 0.0024], ["Ga", 0.499, 0.4961, 0.0026], ["Ga", 0.6712, 0.841, 0.9972], ["Ga", 0.5033, 1.0, 0.997], ["Ga", 0.6679, 0.3324, 0.0015], ["Ga", 0.8377, 0.6712, 0.0007], ["Ga", 0.8319, 0.1705, 0.0006], ["N", 0.1717, 0.6698, 0.0122], ["N", 0.337, 0.0003, 0.0133], ["N", 0.1704, 0.1697, 0.0135], ["N", 0.3332, 0.4981, 0.0139], ["N", 0.5046, 0.8354, 0.0132], ["N", 0.5019, 0.3335, 0.0154], ["N", 0.667, 0.6684, 0.0121], ["N", 0.8364, 0.0029, 0.0133], ["N", 0.662, 0.1657, 0.0144], ["N", 0.8346, 0.5022, 0.0133], ["N", 0.0043, 0.8409, 0.0131], ["N", 0.0005, 0.3365, 0.0146], ["Ga", 0.1681, 0.6677, 0.054], ["Ga", 0.3347, 0.9993, 0.0544], ["Ga", 0.1668, 0.1668, 0.055], ["Ga", 0.3329, 0.5002, 0.0551], ["Ga", 0.5011, 0.8343, 0.054], ["Ga", 0.5004, 0.3331, 0.0559], ["Ga", 0.6671, 0.6682, 0.0543], ["Ga", 0.8334, 0.9999, 0.0544], ["Ga", 0.6651, 0.1654, 0.0549], ["Ga", 0.8336, 0.5001, 0.0549], ["Ga", 0.0017, 0.8353, 0.0545], ["Ga", 0.9995, 0.3336, 0.0552], ["N", 0.0, 0.5, 0.0684], ["N", 0.1667, 0.8333, 0.0684], ["N", 0.0, 0.0, 0.0684], ["N", 0.1667, 0.3333, 0.0684], ["N", 0.3333, 0.6667, 0.0684], ["N", 0.3333, 0.1667, 0.0684], ["N", 0.5, 0.5, 0.0684], ["N", 0.6667, 0.8333, 0.0684], ["N", 0.5, 0.0, 0.0684], ["N", 0.6667, 0.3333, 0.0684], ["N", 0.8333, 0.6667, 0.0684], ["N", 0.8333, 0.1667, 0.0684], ["Ga", 0.0, 0.5, 0.1098], ["Ga", 0.1667, 0.8333, 0.1098], ["Ga", 0.0, 0.0, 0.1098], ["Ga", 0.1667, 0.3333, 0.1098], ["Ga", 0.3333, 0.6667, 0.1098], ["Ga", 0.3333, 0.1667, 0.1098], ["Ga", 0.5, 0.5, 0.1098], ["Ga", 0.6667, 0.8333, 0.1098], ["Ga", 0.5, 0.0, 0.1098], ["Ga", 0.6667, 0.3333, 0.1098], ["Ga", 0.8333, 0.6667, 0.1098], ["Ga", 0.8333, 0.1667, 0.1098], ["N", 0.1667, 0.6667, 0.1233], ["N", 0.3333, 1.0, 0.1233], ["N", 0.1667, 0.1667, 0.1233], ["N", 0.3333, 0.5, 0.1233], ["N", 0.5, 0.8333, 0.1233], ["N", 0.5, 0.3333, 0.1233], ["N", 0.6667, 0.6667, 0.1233], ["N", 0.8333, 1.0, 0.1233], ["N", 0.6667, 0.1667, 0.1233], ["N", 0.8333, 0.5, 0.1233], ["N", 0.0, 0.8333, 0.1233], ["N", 1.0, 0.3333, 0.1233], ["Ga", 0.1667, 0.6667, 0.1646], ["Ga", 0.3333, 1.0, 0.1646], ["Ga", 0.1667, 0.1667, 0.1646], ["Ga", 0.3333, 0.5, 0.1646], ["Ga", 0.5, 0.8333, 0.1646], ["Ga", 0.5, 0.3333, 0.1646], ["Ga", 0.6667, 0.6667, 0.1646], ["Ga", 0.8333, 1.0, 0.1646], ["Ga", 0.6667, 0.1667, 0.1646], ["Ga", 0.8333, 0.5, 0.1646], ["Ga", 0.0, 0.8333, 0.1646], ["Ga", 1.0, 0.3333, 0.1646], ["N", 0.0, 0.5, 0.1782], ["N", 0.1667, 0.8333, 0.1782], ["N", 0.0, 0.0, 0.1782], ["N", 0.1667, 0.3333, 0.1782], ["N", 0.3333, 0.6667, 0.1782], ["N", 0.3333, 0.1667, 0.1782], ["N", 0.5, 0.5, 0.1782], ["N", 0.6667, 0.8333, 0.1782], ["N", 0.5, 0.0, 0.1782], ["N", 0.6667, 0.3333, 0.1782], ["N", 0.8333, 0.6667, 0.1782], ["N", 0.8333, 0.1667, 0.1782], ["Ga", 0.0, 0.5, 0.2195], ["Ga", 0.1667, 0.8333, 0.2195], ["Ga", 0.0, 0.0, 0.2195], ["Ga", 0.1667, 0.3333, 0.2195], ["Ga", 0.3333, 0.6667, 0.2195], ["Ga", 0.3333, 0.1667, 0.2195], ["Ga", 0.5, 0.5, 0.2195], ["Ga", 0.6667, 0.8333, 0.2195], ["Ga", 0.5, 0.0, 0.2195], ["Ga", 0.6667, 0.3333, 0.2195], ["Ga", 0.8333, 0.6667, 0.2195], ["Ga", 0.8333, 0.1667, 0.2195], ["N", 0.1667, 0.6667, 0.233], ["N", 0.3333, 1.0, 0.233], ["N", 0.1667, 0.1667, 0.233], ["N", 0.3333, 0.5, 0.233], ["N", 0.5, 0.8333, 0.233], ["N", 0.5, 0.3333, 0.233], ["N", 0.6667, 0.6667, 0.233], ["N", 0.8333, 1.0, 0.233], ["N", 0.6667, 0.1667, 0.233], ["N", 0.8333, 0.5, 0.233], ["N", 0.0, 0.8333, 0.233], ["N", 1.0, 0.3333, 0.233], ["H", 0.3333, 1.0, 0.2546], ["H", 0.1667, 0.1667, 0.2546], ["H", 0.3333, 0.5, 0.2546], ["H", 0.5, 0.8333, 0.2546], ["H", 0.6667, 0.6667, 0.2546], ["H", 0.6667, 0.1667, 0.2546], ["H", 0.8333, 0.5, 0.2546], ["H", 0.0, 0.8333, 0.2546], ["H", 1.0, 0.3333, 0.2546], ["O", 0.9549, 0.7453, 0.7523], ["P", 0.6328, 0.7606, 0.7199], ["O", 0.4397, 0.9908, 0.8164], ["O", 0.9634, 0.8558, 0.919], ["O", 0.4469, 0.0975, 0.77], ["O", 0.5489, 0.4952, 0.8389], ["O", 0.7598, 0.1456, 0.791], ["O", 0.8016, 0.4323, 0.6626], ["O", 0.6227, 0.6487, 0.7009], ["O", 0.3175, 0.1266, 0.6297], ["O", 0.5985, 0.3175, 0.7459], ["O", 0.602, 0.7557, 0.8681], ["O", 0.3887, 0.7861, 0.866], ["Ho", 0.6818, 0.3401, 0.8938], ["O", 0.0329, 0.6318, 0.8489], ["P", 0.8765, 0.7106, 0.9308], ["O", 0.8447, 0.4515, 0.761], ["O", 0.796, 0.6531, 0.6318], ["P", 0.4467, 0.7261, 0.7721], ["O", 0.1441, 0.481, 0.8528], ["O", 0.367, 0.1893, 0.9622], ["P", 0.0752, 0.1994, 0.9421], ["O", 0.8681, 0.3802, 0.9179], ["O", 0.8075, 0.1774, 0.9642], ["P", 0.4749, 0.1634, 0.7395], ["P", 0.9877, 0.5114, 0.93], ["P", 0.3142, 0.9945, 0.6419], ["O", 0.9894, 0.2118, 0.815], ["O", 0.6039, 0.2878, 0.6291], ["O", 0.5001, 0.3236, 0.9191], ["O", 0.5101, 0.704, 0.7433], ["Ho", 0.5469, 0.6576, 0.9367], ["Ho", 0.6853, 0.7265, 0.8287], ["O", 0.6326, 0.8838, 0.7064], ["Ho", 0.3234, 0.2338, 0.6847], ["O", 0.3304, 0.0204, 0.6734], ["O", 0.8242, 0.5626, 0.8182], ["P", 0.1425, 0.6539, 0.6917], ["O", 0.2923, 0.6364, 0.7705], ["Ho", 0.832, 0.6611, 0.6757], ["O", 0.2006, 0.2252, 0.9228], ["P", 0.5121, 0.3485, 0.8318], ["O", 0.1838, 0.2558, 0.7757], ["Ho", 0.4277, 0.0084, 0.8673], ["O", 0.5733, 0.3311, 0.8045], ["O", 0.1046, 0.1201, 0.6768], ["O", 0.6843, 0.8471, 0.9585], ["P", 0.4977, 0.3241, 0.9509], ["O", 0.616, 0.1199, 0.8944], ["P", 0.0756, 0.1624, 0.795], ["O", 0.1006, 0.5172, 0.675], ["P", 0.0282, 0.4897, 0.8383], ["O", 0.5245, 0.0856, 0.7216], ["O", 0.4814, 0.8887, 0.7708], ["P", 0.3954, 0.9524, 0.7865], ["O", 0.546, 0.3153, 0.6779], ["O", 0.0494, 0.7119, 0.6819], ["O", 0.1146, 0.0791, 0.8172], ["O", 0.9693, 0.1924, 0.9205], ["Ho", 0.186, 0.0076, 0.9281], ["O", 0.8838, 0.8845, 0.6764], ["O", 0.7656, 0.9672, 0.8246], ["O", 0.1751, 0.3662, 0.6291], ["P", 0.8834, 0.6281, 0.8472], ["Ho", 0.6943, 0.0443, 0.9324], ["O", 0.7961, 0.5337, 0.8709], ["Ho", 0.7773, 0.3505, 0.8042], ["O", 0.6978, 0.5678, 0.7566], ["O", 0.3723, 0.6565, 0.9611], ["O", 0.2432, 0.8602, 0.7801], ["O", 0.4871, 0.4538, 0.962], ["O", 0.0008, 0.5184, 0.9619], ["P", 0.738, 0.462, 0.7422], ["O", 0.3864, 0.5803, 0.894], ["O", 0.6334, 0.3361, 0.9625], ["P", 0.3227, 0.4714, 0.6424], ["O", 0.4352, 0.4457, 0.6281], ["P", 0.4711, 0.7345, 0.8824], ["O", 0.4987, 0.9758, 0.9586], ["O", 0.3471, 0.2645, 0.8263], ["O", 0.0348, 0.0632, 0.9595], ["O", 0.773, 0.8127, 0.7384], ["P", 0.8183, 0.7321, 0.7604], ["Ho", 0.169, 0.3876, 0.8916], ["O", 0.8858, 0.3281, 0.6194], ["O", 0.4457, 0.9813, 0.6324], ["O", 0.1175, 0.6161, 0.7233], ["O", 0.1301, 0.3252, 0.9624], ["Ho", 0.9272, 0.3183, 0.6633], ["O", 0.5229, 0.7109, 0.7964], ["Ho", 0.3192, 0.7988, 0.9364], ["O", 0.1655, 0.2271, 0.8621], ["O", 0.8859, 0.1023, 0.6575], ["O", 0.8028, 0.7749, 0.789], ["O", 0.876, 0.7046, 0.963], ["O", 0.033, 0.4991, 0.8056], ["P", 0.9667, 0.0228, 0.6614], ["O", 0.3211, 0.4348, 0.673], ["O", 0.1857, 0.8617, 0.6311], ["O", 0.3556, 0.1768, 0.7283], ["P", 0.6545, 0.3051, 0.66], ["O", 0.2451, 0.0476, 0.8575], ["O", 0.7268, 0.6302, 0.9204], ["P", 0.218, 0.1528, 0.8438], ["O", 0.5188, 0.819, 0.9113], ["O", 0.9291, 0.0491, 0.7811], ["Ho", 0.0904, 0.6441, 0.7662], ["O", 0.0055, 0.9945, 0.6314], ["O", 0.3003, 0.7605, 0.6873], ["Ho", 0.4999, 0.9549, 0.6852], ["O", 0.1282, 0.5478, 0.9165], ["O", 0.9633, 0.6367, 0.9206], ["O", 0.1888, 0.8633, 0.9602], ["O", 0.7808, 0.5019, 0.7128], ["O", 0.8962, 0.77, 0.8482], ["O", 0.3554, 0.621, 0.6332], ["O", 0.8828, 0.3651, 0.8454], ["P", 0.8384, 0.0826, 0.8042], ["O", 0.6739, 0.1789, 0.6683], ["O", 0.3047, 0.9387, 0.9057], ["O", 0.5374, 0.2668, 0.8555]]}, "structure_after_r2scan": {"lattice_angstrom": [[9.567, 5.524, 0.0], [-9.567, 5.524, 0.0], [0.0, 0.0, 47.325]], "sites_fractional": [["Ga", 0.9875, 0.4773, 0.5931], ["Ga", 0.1632, 0.8307, 0.5931], ["Ga", 0.0014, 0.9995, 0.5941], ["Ga", 0.1693, 0.3335, 0.5906], ["Ga", 0.3314, 0.6564, 0.5954], ["Ga", 0.3346, 0.1663, 0.5913], ["Ga", 0.4973, 0.4952, 0.5916], ["Ga", 0.6674, 0.8326, 0.5877], ["Ga", 0.4954, 0.9998, 0.5934], ["Ga", 0.6666, 0.3318, 0.5931], ["Ga", 0.8315, 0.6646, 0.5962], ["Ga", 0.8413, 0.1839, 0.5927], ["N", 0.1616, 0.6575, 0.5831], ["N", 0.3311, 0.996, 0.5782], ["N", 0.167, 0.1647, 0.5793], ["N", 0.3348, 0.5006, 0.5775], ["N", 0.4962, 0.8304, 0.5816], ["N", 0.5006, 0.3316, 0.5783], ["N", 0.6644, 0.6649, 0.5793], ["N", 0.8335, 0.0054, 0.5813], ["N", 0.6641, 0.1618, 0.5797], ["N", 0.8324, 0.4984, 0.58], ["N", 0.9974, 0.8313, 0.5801], ["N", 0.0084, 0.3308, 0.5753], ["Ga", 0.1656, 0.6646, 0.5395], ["Ga", 0.3329, 0.9996, 0.5377], ["Ga", 0.1668, 0.1667, 0.5381], ["Ga", 0.3333, 0.5001, 0.5374], ["Ga", 0.4977, 0.8328, 0.5383], ["Ga", 0.5002, 0.333, 0.5377], ["Ga", 0.6667, 0.6647, 0.5378], ["Ga", 0.8354, 0.003, 0.5383], ["Ga", 0.6661, 0.1662, 0.5384], ["Ga", 0.8332, 0.5002, 0.5387], ["Ga", 0.9993, 0.8326, 0.5388], ["Ga", 0.0014, 0.3336, 0.536], ["N", 0.0, 0.5, 0.5245], ["N", 0.1667, 0.8333, 0.5245], ["N", 0.0, 0.0, 0.5245], ["N", 0.1667, 0.3333, 0.5245], ["N", 0.3333, 0.6667, 0.5245], ["N", 0.3333, 0.1667, 0.5245], ["N", 0.5, 0.5, 0.5245], ["N", 0.6667, 0.8333, 0.5245], ["N", 0.5, 0.0, 0.5245], ["N", 0.6667, 0.3333, 0.5245], ["N", 0.8333, 0.6667, 0.5245], ["N", 0.8333, 0.1667, 0.5245], ["Ga", 0.0, 0.5, 0.4831], ["Ga", 0.1667, 0.8333, 0.4831], ["Ga", 0.0, 0.0, 0.4831], ["Ga", 0.1667, 0.3333, 0.4831], ["Ga", 0.3333, 0.6667, 0.4831], ["Ga", 0.3333, 0.1667, 0.4831], ["Ga", 0.5, 0.5, 0.4831], ["Ga", 0.6667, 0.8333, 0.4831], ["Ga", 0.5, 0.0, 0.4831], ["Ga", 0.6667, 0.3333, 0.4831], ["Ga", 0.8333, 0.6667, 0.4831], ["Ga", 0.8333, 0.1667, 0.4831], ["N", 0.1667, 0.6667, 0.4696], ["N", 0.3333, 1.0, 0.4696], ["N", 0.1667, 0.1667, 0.4696], ["N", 0.3333, 0.5, 0.4696], ["N", 0.5, 0.8333, 0.4696], ["N", 0.5, 0.3333, 0.4696], ["N", 0.6667, 0.6667, 0.4696], ["N", 0.8333, 1.0, 0.4696], ["N", 0.6667, 0.1667, 0.4696], ["N", 0.8333, 0.5, 0.4696], ["N", 0.0, 0.8333, 0.4696], ["N", 1.0, 0.3333, 0.4696], ["Ga", 0.1667, 0.6667, 0.4282], ["Ga", 0.3333, 1.0, 0.4282], ["Ga", 0.1667, 0.1667, 0.4282], ["Ga", 0.3333, 0.5, 0.4282], ["Ga", 0.5, 0.8333, 0.4282], ["Ga", 0.5, 0.3333, 0.4282], ["Ga", 0.6667, 0.6667, 0.4282], ["Ga", 0.8333, 1.0, 0.4282], ["Ga", 0.6667, 0.1667, 0.4282], ["Ga", 0.8333, 0.5, 0.4282], ["Ga", 0.0, 0.8333, 0.4282], ["Ga", 1.0, 0.3333, 0.4282], ["N", 0.0, 0.5, 0.4147], ["N", 0.1667, 0.8333, 0.4147], ["N", 0.0, 0.0, 0.4147], ["N", 0.1667, 0.3333, 0.4147], ["N", 0.3333, 0.6667, 0.4147], ["N", 0.3333, 0.1667, 0.4147], ["N", 0.5, 0.5, 0.4147], ["N", 0.6667, 0.8333, 0.4147], ["N", 0.5, 0.0, 0.4147], ["N", 0.6667, 0.3333, 0.4147], ["N", 0.8333, 0.6667, 0.4147], ["N", 0.8333, 0.1667, 0.4147], ["Ga", 0.0, 0.5, 0.3734], ["Ga", 0.1667, 0.8333, 0.3734], ["Ga", 0.0, 0.0, 0.3734], ["Ga", 0.1667, 0.3333, 0.3734], ["Ga", 0.3333, 0.6667, 0.3734], ["Ga", 0.3333, 0.1667, 0.3734], ["Ga", 0.5, 0.5, 0.3734], ["Ga", 0.6667, 0.8333, 0.3734], ["Ga", 0.5, 0.0, 0.3734], ["Ga", 0.6667, 0.3333, 0.3734], ["Ga", 0.8333, 0.6667, 0.3734], ["Ga", 0.8333, 0.1667, 0.3734], ["N", 0.1667, 0.6667, 0.3598], ["N", 0.3333, 1.0, 0.3598], ["N", 0.1667, 0.1667, 0.3598], ["N", 0.3333, 0.5, 0.3598], ["N", 0.5, 0.8333, 0.3598], ["N", 0.5, 0.3333, 0.3598], ["N", 0.6667, 0.6667, 0.3598], ["N", 0.8333, 1.0, 0.3598], ["N", 0.6667, 0.1667, 0.3598], ["N", 0.8333, 0.5, 0.3598], ["N", 0.0, 0.8333, 0.3598], ["N", 1.0, 0.3333, 0.3598], ["H", 0.3333, 1.0, 0.3383], ["H", 0.1667, 0.1667, 0.3383], ["H", 0.3333, 0.5, 0.3383], ["H", 0.5, 0.8333, 0.3383], ["H", 0.6667, 0.6667, 0.3383], ["H", 0.6667, 0.1667, 0.3383], ["H", 0.8333, 0.5, 0.3383], ["H", 0.0, 0.8333, 0.3383], ["H", 1.0, 0.3333, 0.3383], ["Ga", 0.0012, 0.5014, 0.0007], ["Ga", 0.1689, 0.8383, 0.9984], ["Ga", 0.0027, 0.0083, 0.9992], ["Ga", 0.1654, 0.3354, 0.0013], ["Ga", 0.3411, 0.6677, 0.9991], ["Ga", 0.338, 0.1672, 0.0022], ["Ga", 0.4992, 0.4958, 0.0025], ["Ga", 0.6701, 0.8404, 0.9972], ["Ga", 0.5023, 0.9994, 0.9972], ["Ga", 0.6687, 0.3333, 0.0019], ["Ga", 0.8378, 0.6721, 0.0009], ["Ga", 0.8317, 0.1695, 1.0], ["N", 0.1709, 0.67, 0.0121], ["N", 0.3368, 0.0008, 0.0133], ["N", 0.1711, 0.1701, 0.0135], ["N", 0.334, 0.4986, 0.0139], ["N", 0.5042, 0.8358, 0.0134], ["N", 0.502, 0.3336, 0.0155], ["N", 0.6666, 0.6681, 0.0122], ["N", 0.8364, 0.0023, 0.0132], ["N", 0.6628, 0.1661, 0.0141], ["N", 0.8348, 0.5034, 0.0136], ["N", 0.0046, 0.8417, 0.0132], ["N", 0.0, 0.3362, 0.0143], ["Ga", 0.168, 0.6678, 0.0539], ["Ga", 0.3347, 0.9994, 0.0543], ["Ga", 0.1669, 0.1667, 0.0549], ["Ga", 0.333, 0.5003, 0.0551], ["Ga", 0.5011, 0.8344, 0.054], ["Ga", 0.5003, 0.3331, 0.0559], ["Ga", 0.6669, 0.6682, 0.0542], ["Ga", 0.8333, 0.9998, 0.0542], ["Ga", 0.6651, 0.1653, 0.0547], ["Ga", 0.8335, 0.5004, 0.055], ["Ga", 0.0017, 0.8355, 0.0545], ["Ga", 0.9992, 0.3334, 0.055], ["N", 0.0, 0.5, 0.0684], ["N", 0.1667, 0.8333, 0.0684], ["N", 0.0, 0.0, 0.0684], ["N", 0.1667, 0.3333, 0.0684], ["N", 0.3333, 0.6667, 0.0684], ["N", 0.3333, 0.1667, 0.0684], ["N", 0.5, 0.5, 0.0684], ["N", 0.6667, 0.8333, 0.0684], ["N", 0.5, 0.0, 0.0684], ["N", 0.6667, 0.3333, 0.0684], ["N", 0.8333, 0.6667, 0.0684], ["N", 0.8333, 0.1667, 0.0684], ["Ga", 0.0, 0.5, 0.1098], ["Ga", 0.1667, 0.8333, 0.1098], ["Ga", 0.0, 0.0, 0.1098], ["Ga", 0.1667, 0.3333, 0.1098], ["Ga", 0.3333, 0.6667, 0.1098], ["Ga", 0.3333, 0.1667, 0.1098], ["Ga", 0.5, 0.5, 0.1098], ["Ga", 0.6667, 0.8333, 0.1098], ["Ga", 0.5, 0.0, 0.1098], ["Ga", 0.6667, 0.3333, 0.1098], ["Ga", 0.8333, 0.6667, 0.1098], ["Ga", 0.8333, 0.1667, 0.1098], ["N", 0.1667, 0.6667, 0.1233], ["N", 0.3333, 1.0, 0.1233], ["N", 0.1667, 0.1667, 0.1233], ["N", 0.3333, 0.5, 0.1233], ["N", 0.5, 0.8333, 0.1233], ["N", 0.5, 0.3333, 0.1233], ["N", 0.6667, 0.6667, 0.1233], ["N", 0.8333, 1.0, 0.1233], ["N", 0.6667, 0.1667, 0.1233], ["N", 0.8333, 0.5, 0.1233], ["N", 0.0, 0.8333, 0.1233], ["N", 1.0, 0.3333, 0.1233], ["Ga", 0.1667, 0.6667, 0.1646], ["Ga", 0.3333, 1.0, 0.1646], ["Ga", 0.1667, 0.1667, 0.1646], ["Ga", 0.3333, 0.5, 0.1646], ["Ga", 0.5, 0.8333, 0.1646], ["Ga", 0.5, 0.3333, 0.1646], ["Ga", 0.6667, 0.6667, 0.1646], ["Ga", 0.8333, 1.0, 0.1646], ["Ga", 0.6667, 0.1667, 0.1646], ["Ga", 0.8333, 0.5, 0.1646], ["Ga", 0.0, 0.8333, 0.1646], ["Ga", 1.0, 0.3333, 0.1646], ["N", 0.0, 0.5, 0.1782], ["N", 0.1667, 0.8333, 0.1782], ["N", 0.0, 0.0, 0.1782], ["N", 0.1667, 0.3333, 0.1782], ["N", 0.3333, 0.6667, 0.1782], ["N", 0.3333, 0.1667, 0.1782], ["N", 0.5, 0.5, 0.1782], ["N", 0.6667, 0.8333, 0.1782], ["N", 0.5, 0.0, 0.1782], ["N", 0.6667, 0.3333, 0.1782], ["N", 0.8333, 0.6667, 0.1782], ["N", 0.8333, 0.1667, 0.1782], ["Ga", 0.0, 0.5, 0.2195], ["Ga", 0.1667, 0.8333, 0.2195], ["Ga", 0.0, 0.0, 0.2195], ["Ga", 0.1667, 0.3333, 0.2195], ["Ga", 0.3333, 0.6667, 0.2195], ["Ga", 0.3333, 0.1667, 0.2195], ["Ga", 0.5, 0.5, 0.2195], ["Ga", 0.6667, 0.8333, 0.2195], ["Ga", 0.5, 0.0, 0.2195], ["Ga", 0.6667, 0.3333, 0.2195], ["Ga", 0.8333, 0.6667, 0.2195], ["Ga", 0.8333, 0.1667, 0.2195], ["N", 0.1667, 0.6667, 0.233], ["N", 0.3333, 1.0, 0.233], ["N", 0.1667, 0.1667, 0.233], ["N", 0.3333, 0.5, 0.233], ["N", 0.5, 0.8333, 0.233], ["N", 0.5, 0.3333, 0.233], ["N", 0.6667, 0.6667, 0.233], ["N", 0.8333, 1.0, 0.233], ["N", 0.6667, 0.1667, 0.233], ["N", 0.8333, 0.5, 0.233], ["N", 0.0, 0.8333, 0.233], ["N", 1.0, 0.3333, 0.233], ["H", 0.3333, 1.0, 0.2546], ["H", 0.1667, 0.1667, 0.2546], ["H", 0.3333, 0.5, 0.2546], ["H", 0.5, 0.8333, 0.2546], ["H", 0.6667, 0.6667, 0.2546], ["H", 0.6667, 0.1667, 0.2546], ["H", 0.8333, 0.5, 0.2546], ["H", 0.0, 0.8333, 0.2546], ["H", 1.0, 0.3333, 0.2546], ["O", 0.9543, 0.7504, 0.7543], ["P", 0.63, 0.7588, 0.7199], ["O", 0.4365, 0.9875, 0.8176], ["O", 0.9671, 0.8607, 0.9191], ["O", 0.445, 0.0937, 0.7706], ["O", 0.5309, 0.4823, 0.8384], ["O", 0.7399, 0.1447, 0.7938], ["O", 0.8051, 0.4366, 0.6625], ["O", 0.6226, 0.6482, 0.7009], ["O", 0.3223, 0.1331, 0.63], ["O", 0.6186, 0.3119, 0.7487], ["O", 0.584, 0.7438, 0.8673], ["O", 0.3751, 0.7819, 0.8679], ["Ho", 0.6827, 0.3335, 0.8918], ["O", 0.0177, 0.6369, 0.8515], ["P", 0.8734, 0.7176, 0.9313], ["O", 0.8573, 0.4643, 0.762], ["O", 0.7989, 0.6593, 0.6324], ["P", 0.4394, 0.7196, 0.7719], ["O", 0.1262, 0.484, 0.8562], ["O", 0.3711, 0.1901, 0.962], ["P", 0.0818, 0.2044, 0.9422], ["O", 0.8696, 0.382, 0.9163], ["O", 0.8059, 0.1665, 0.9635], ["P", 0.4826, 0.1668, 0.741], ["P", 0.9809, 0.5126, 0.9303], ["P", 0.3182, 0.001, 0.6423], ["O", 0.952, 0.1947, 0.8226], ["O", 0.6083, 0.2887, 0.6292], ["O", 0.5095, 0.3255, 0.919], ["O", 0.5078, 0.7018, 0.7432], ["Ho", 0.5379, 0.6541, 0.9368], ["Ho", 0.667, 0.7127, 0.8284], ["O", 0.6286, 0.8817, 0.7064], ["Ho", 0.3311, 0.2393, 0.6862], ["O", 0.3363, 0.0285, 0.6738], ["O", 0.8111, 0.5652, 0.8195], ["P", 0.1421, 0.6609, 0.6922], ["O", 0.2851, 0.6335, 0.7692], ["Ho", 0.8313, 0.6625, 0.6764], ["O", 0.2068, 0.2269, 0.9234], ["P", 0.5024, 0.338, 0.8317], ["O", 0.1619, 0.2822, 0.7858], ["Ho", 0.4209, 0.0062, 0.868], ["O", 0.5701, 0.3252, 0.805], ["O", 0.1156, 0.115, 0.6778], ["O", 0.6738, 0.8431, 0.9586], ["P", 0.5022, 0.3255, 0.9507], ["O", 0.6094, 0.1129, 0.8942], ["P", 0.0527, 0.1679, 0.8016], ["O", 0.101, 0.5209, 0.677], ["P", 0.0144, 0.4964, 0.841], ["O", 0.5234, 0.0841, 0.7222], ["O", 0.4792, 0.8838, 0.7722], ["P", 0.3946, 0.9498, 0.7877], ["O", 0.5509, 0.323, 0.6776], ["O", 0.0471, 0.7151, 0.6815], ["O", 0.0957, 0.0785, 0.8212], ["O", 0.9817, 0.2067, 0.9204], ["Ho", 0.1877, 0.0103, 0.9279], ["O", 0.8887, 0.8854, 0.6766], ["O", 0.7284, 0.9472, 0.8242], ["O", 0.1771, 0.3667, 0.6295], ["P", 0.8673, 0.6313, 0.8487], ["Ho", 0.6797, 0.0354, 0.9327], ["O", 0.7788, 0.5378, 0.8724], ["Ho", 0.7769, 0.3584, 0.8042], ["O", 0.6985, 0.5662, 0.757], ["O", 0.3673, 0.6565, 0.9614], ["O", 0.2418, 0.8591, 0.7816], ["O", 0.4892, 0.4543, 0.9619], ["O", 0.9816, 0.5095, 0.9623], ["P", 0.7455, 0.4652, 0.743], ["O", 0.3758, 0.5778, 0.896], ["O", 0.6368, 0.3385, 0.9631], ["P", 0.3245, 0.4718, 0.6427], ["O", 0.4386, 0.449, 0.6284], ["P", 0.4598, 0.7295, 0.883], ["O", 0.4926, 0.9734, 0.9588], ["O", 0.3394, 0.2432, 0.8254], ["O", 0.0365, 0.067, 0.9595], ["O", 0.7704, 0.8112, 0.7383], ["P", 0.8149, 0.7333, 0.7612], ["Ho", 0.1615, 0.3896, 0.893], ["O", 0.8918, 0.3277, 0.6205], ["O", 0.448, 0.9849, 0.6328], ["O", 0.1192, 0.6323, 0.7241], ["O", 0.1366, 0.3295, 0.9627], ["Ho", 0.9298, 0.324, 0.6648], ["O", 0.5074, 0.6936, 0.7963], ["Ho", 0.312, 0.7951, 0.9361], ["O", 0.1777, 0.2463, 0.8626], ["O", 0.8976, 0.1124, 0.6627], ["O", 0.7909, 0.7747, 0.7892], ["O", 0.8751, 0.7152, 0.9636], ["O", 0.0263, 0.5077, 0.8084], ["P", 0.9739, 0.0277, 0.6632], ["O", 0.3228, 0.4347, 0.6733], ["O", 0.1881, 0.8692, 0.6317], ["O", 0.3733, 0.1966, 0.7298], ["P", 0.6581, 0.309, 0.6601], ["O", 0.2327, 0.0478, 0.8613], ["O", 0.7235, 0.6439, 0.9214], ["P", 0.2125, 0.1535, 0.8456], ["O", 0.5144, 0.8163, 0.9116], ["O", 0.9155, 0.0566, 0.7847], ["Ho", 0.0908, 0.6484, 0.7674], ["O", 0.0046, 0.0081, 0.6318], ["O", 0.2994, 0.7675, 0.687], ["Ho", 0.4993, 0.9574, 0.6861], ["O", 0.1269, 0.5571, 0.9188], ["O", 0.9522, 0.635, 0.9216], ["O", 0.1871, 0.8638, 0.9601], ["O", 0.7823, 0.5012, 0.7132], ["O", 0.8783, 0.7722, 0.8492], ["O", 0.3552, 0.6213, 0.6338], ["O", 0.8661, 0.3722, 0.8471], ["P", 0.8104, 0.0731, 0.8069], ["O", 0.6761, 0.1834, 0.6693], ["O", 0.3056, 0.9399, 0.9065], ["O", 0.5298, 0.2595, 0.8558]]}, "definitions": "The barrier for holes is the channel's valence edge less the insulator's, and that for electrons is the insulator's conduction edge less the channel's. By our own rule, the glass's valence edge passes over one filled level for every 20 anions, which in oxides usually puts it 0.2 to 0.7 eV under the highest, and with nitrogen can put it further. Its conduction edge passes over up to as many empty levels that are spread over fewer than ten atoms.", "run_times": ["r²SCAN and HSE06 on the channel's crystal in our DFT code (4 atoms): 11 s on 16 vCPUs (Intel Xeon).", "melt, quench and vibrations of the glass with PET-MAD, 6 runs (105 atoms): 837 to 3,979 s each on 4 vCPUs (AMD EPYC, Intel Xeon).", "r²SCAN relaxation of the glass in our DFT code, 6 runs (105 atoms): 219 to 714 s each on 16 vCPUs (Intel Xeon).", "levels of the glass in our DFT code, once with HSE06 and twice with dielectric-dependent PBE0, 6 runs (105 atoms): 305 to 453 s each on 16 vCPUs (Intel Xeon).", "melt and quench of the insulator on the channel with PET-MAD, 10 runs (289 atoms): 990 to 1,743 s each on 16 vCPUs (AMD EPYC, Intel Xeon).", "r²SCAN relaxation of the stack in our DFT code, 10 runs (379 atoms): 553 to 1,644 s each on 16 vCPUs (Intel Xeon)."]}